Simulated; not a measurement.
{"formula": "ZnSc2O4", "space_group": "Fd-3m", "property": "point defect", "of": {"defect": "interstitial H"}, "method": {"name": "DD-RSH-CAM supercell at one k-point, with the atoms held where r²SCAN left them after a search in PBEsol, and corrected for its size", "program": "VASP 6.6.1, with our DFT code for the band gap and the permittivities, and pydefect 0.10.1 for the correction", "known_error": "Hydrogen's levels were 0.13 eV from measured ones on average in eight semiconductors, though in wide gaps it came out deep where a shallow state is also seen."}, "notes": ["Charges from +1 to −1 were calculated, in a supercell of 84 atoms whose images lie 10.7 Å apart. There, at one mean-value k-point, away from Γ, VASP relaxed ten defect structures with PBEsol, and then, with r²SCAN, the best at each charge that the defect held. A relaxation stops, often at its first step in the second functional, once it is predicted to gain under 4 meV more in the first or 8 meV in the second, and that gain is counted. One that runs out of steps may have up to 50 meV left. The size correction (after Kumagai and Oba) uses a static permittivity of 15.5.", "Only its likeliest places were calculated, so a lower one may have been missed. Only the nearest neighbours are listed, so longer bonds may be left out.", "In our tests on nine oxides of Zn, Cd or main-group metals, DD-RSH-CAM's gap was always wider than the measured one, by 0.7 eV on average. So this gap may be too wide, and levels may lie nearer one edge or both than is given.", "The remaining notes are on the crystal's structure and ground state.", "The gap in r²SCAN is typically 20 to 30% too narrow, by our tests."], "values": {"host_band_gap_eV": 6.41, "stable_charges": [1, -1], "transition_levels": [{"charges": "+1/-1", "above_valence_band_eV": 5.19, "below_conduction_band_eV": 1.22}]}, "structure": {"origin_choice": 2, "cell": {"a": 8.727}, "sites": [["Zn", "8a", 0.125, 0.125, 0.125], ["Sc", "16d", 0.5, 0.5, 0.5], ["O", "32e", 0.2587, 0.2587, 0.2587]], "relaxed_in": "r²SCAN", "starting_structure": "a calculated one from the Open Quantum Materials Database"}, "ground_state": {"method": "r²SCAN", "program": "our DFT code", "energy_above_hull_meV_per_atom": 41, "magnetic_order": "none"}, "notes_on_the_results": {"notes": ["VASP then ran DD-RSH-CAM on three of the defect's structures and on the perfect cell, with the atoms held. Those are the states that were stable in r²SCAN or might become so, and the hybrid hasn't tested any other charge. The valence-band top is the perfect cell's highest level, moved by r²SCAN's step from its k-point to the true top, and the gap of 6.4 eV is DD-RSH-CAM's by our DFT code. DD-RSH-CAM's share of exact exchange falls from 100% at short range to 24% at long range, which is the inverse of the crystal's electronic permittivity, and is half way between at 0.3 Å.", "As the Fermi level rises through the gap, the defect's charge goes from +1 to −1. (+1/−1) lies 5.19 eV above the valence-band top and 1.22 eV below the conduction-band bottom. It takes more than one electron at once (negative U), and there the charge 0 lies 1.07 eV higher.", "Counting from the valence-band top, the study from r²SCAN's energies, in HSE06's gap of 4.9 eV, has (+1/−1) at 4.02 eV. That puts (+1/−1) 0.85 eV below HSE06's conduction-band bottom.", "At a charge of +1, it has 1 O at 0.97 Å, and one Zn atom has moved 0.9 Å away from it. At a charge of −1, it has 2 Zn at 1.69 Å."]}, "run_times": {"this_property": ["Our DFT code, r²SCAN DFPT permittivity and Born charges with their ground state (14 atoms, 4×4×4 k-mesh, further k-points of its own for the field's response): 38 s on 4 vCPUs (AMD EPYC 7R43).", "Our DFT code, RPA@r²SCAN dielectric matrix at one q-point with its ground state (14 atoms, 4 k-points, 693 empty bands, 150 eV screening cutoff): 6 s on 16 vCPUs (AMD EPYC).", "Our DFT code, DD-RSH-CAM single point (14 atoms, 3×3×3 k-mesh): 6 s on 16 vCPUs (Intel Xeon 6975P-C).", "Our DFT code, r²SCAN single point (14 atoms, 4×4×4 k-mesh): 3 s on 4 vCPUs (AMD EPYC 9R45).", "Our DFT code, HSE06 single point (14 atoms, 3×3×3 k-mesh): 9 s on 16 vCPUs (AMD EPYC).", "Our DFT code, r²SCAN single point with band energies (14 atoms, 5×5×5 k-mesh, bands at 4 k-points): 6 s on 4 vCPUs (Intel Xeon Platinum 8375C).", "Our DFT code, r²SCAN DFPT Γ-point phonons, permittivity and Born charges with their ground state (14 atoms, 4×4×4 k-mesh, further k-points of its own for the field's response): 87 s on 4 vCPUs (Intel Xeon Platinum 8375C).", "pydefect, finite-size charge corrections, 15 runs: 2 to 3 s each on 4 vCPUs (AMD EPYC), summing to 39 s.", "Its runs, timed or not, include those on the perfect crystal, and the semilocal search for the defect's structures."]}}